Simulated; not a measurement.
{"formula": "Ag3Au12In", "space_group": "P-6m2", "property": "Bader charges", "method": {"name": "r²SCAN, with Bader's analysis of the density", "program": "our DFT code", "known_error": "In our tests on over 100 crystals, our DFT code's and VASP's mean charges of an element differed by 0.01 e in the median, and by about 0.3 e at most, in perchlorates, where our DFT code's match a calculation with all the electrons."}, "notes": ["Sites are numbered by element in the order of the structure's list, and are given only where an element's atoms differ by 0.05 e or more.", "A Bader charge is not an oxidation state: in a salt it's usually smaller, and in an alloy it also counts how the atoms share the space.", "Our own script averages the atoms' charges, and gives any maximum of the density on a bond between two like atoms of a non-metal or metalloid to those atoms.", "Electrons between the atoms, as in an electride, count as an atom's unless the density has a maximum there.", "The values leave out spin–orbit coupling."], "values": {"mean_charges_e": {"Ag": 0.29, "Au": -0.15, "In": 0.94}, "charges_of_unlike_sites_e": {"Au1": -0.1, "Au2": -0.21, "Au3": -0.15}, "mean_basin_volumes_Å3": {"Ag": 15.3, "Au": 18.5, "In": 15.0}}, "structure": {"cell": {"a": 5.805, "c": 9.694}, "sites": [["Ag", "1a", 0, 0, 0], ["Ag", "2h", "1/3", "2/3", 0.248], ["Au", "3j", 0.5, 0.5, 0], ["Au", "3k", 0.1667, 0.8333, 0.5], ["Au", "6n", 0.8337, 0.1663, 0.2476], ["In", "1f", "2/3", "1/3", 0.5]], "relaxed_in": "r²SCAN", "starting_structure": "a calculated one, made by putting other elements into a structure from the Materials Project or the Crystallography Open Database and relaxing it with the learned potential PET-OMat"}, "ground_state": {"method": "r²SCAN", "program": "our DFT code", "energy_above_hull_meV_per_atom": 6, "magnetic_order": "none"}, "run_times": {"this_property": ["Our DFT code, r²SCAN single point with Bader charges (16 atoms, 405 k-points): 1.7 min on 4 vCPUs (Intel Xeon)."]}}